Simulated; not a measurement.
{"formula": "IrV2S4", "space_group": "C2/m", "property": "electric field gradients and quadrupole couplings", "method": {"name": "r²SCAN", "program": "dft", "known_error": "These runs use the DFT code's usual PAW data, as the ground state did."}, "notes": ["The gradients are for atoms at rest. Vzz is the tensor's principal value of largest size. A coupling is the size of eQVzz/h, for the isotope's tabulated quadrupole moment Q (Stone, IAEA, INDC(NDS)-0833, 2021). A site's number counts its element's sites in the structure's order.", "Spin–orbit coupling is left out, which can move the gradients at and beside Ir. In our tests it moved some heavy elements' by next to nothing, and Bi's in Bi₂Se₃ by over half.", "The gradients are those of the magnetic state, whose order, uneven filling of the orbitals or slight distortion can give a site a gradient or an asymmetry that the structure's symmetry forbids. Where it makes a site's atoms differ, the largest is given. An NQR line leaves out the hyperfine field of that order, which would split it.", "The remaining notes are on the crystal's structure and ground state.", "Without a U, r²SCAN can turn an insulating sulfide or selenide with moments into a metal, as r²SCAN did GaV₄S₈ in our tests, though most such metals had no gap in HSE06 either.", "r²SCAN can give a metal moments that are too large, or that the real one lacks, and can choose the wrong order."], "caution": "Some of these results are doubtful; see the notes after them.", "structure": {"cell": {"a": 12.207, "b": 3.466, "c": 5.962, "beta": 115.46}, "sites": [["Ir", "2a", 0, 0, 0], ["V", "4i", 0.2682, 0, 0.3107], ["S", "4i", 0.1108, 0, 0.4391], ["S", "4i", 0.3679, 0, 0.0219]], "relaxed_in": "r²SCAN", "starting_structure": "a calculated one from the Alexandria database"}, "values": {"sites": {"Ir": {"Vzz_1e21_V_per_m2": 8.77, "asymmetry": 0.75, "Vzz_axis": "at 88° to its shortest bond (to S)", "isotope": "191Ir", "quadrupole_coupling_size_MHz": 173, "highest_NQR_line_MHz": 94.4}, "V": {"Vzz_1e21_V_per_m2": 2.73, "asymmetry": 0.42, "isotope": "51V", "quadrupole_coupling_size_MHz": 3.43, "highest_NQR_line_MHz": 0.722}, "S1": {"Vzz_1e21_V_per_m2": 6.44, "asymmetry": 0.22, "isotope": "33S", "quadrupole_coupling_size_MHz": 10.8, "highest_NQR_line_MHz": 5.45}, "S2": {"Vzz_1e21_V_per_m2": -8.29, "asymmetry": 0.26, "isotope": "33S", "quadrupole_coupling_size_MHz": 13.9, "highest_NQR_line_MHz": 7.03}}}, "ground_state": {"method": "r²SCAN", "program": "dft", "energy_above_hull_meV_per_atom": 79, "magnetic_order": "antiferromagnetic"}, "notes_on_the_results": {"notes": ["By Löwdin's projections in the DFT code, Ir's d orbitals hold 7.87 electrons, and dxy + dx²−y² − (dxz + dyz)/2 − dz² is +0.08, with z along the axis of Vzz. These counts move charge from anions to cations, so they compare only between sites with like neighbours, and to about 0.03 electron. A positive imbalance makes Vzz more positive, but uneven p orbitals, which aren't counted, often outweigh it.", "The gradient at Ir is less sure than the known error says.", "At V, S1 and S2, a coarser mesh of k-points may change the gradient by up to a quarter, or by 0.04 × 10²¹ V/m² where it is small.", "The remaining notes are on the crystal's structure and ground state.", "In its magnetic order, a distortion shifts atoms by up to 0.02 Å, which is averaged out in the structure that is given."]}, "run_times": {"this_property": ["r²SCAN single point with electric field gradients (14 atoms, 900 k-points, spin-polarised): 1.7 min on 16 vCPUs (Intel Xeon).", "r²SCAN single point with electric field gradients on a coarser k-mesh as a check (14 atoms, 432 k-points, spin-polarised): 67 s on 16 vCPUs (Intel Xeon).", "r²SCAN single point (14 atoms, 432 k-points, spin-polarised): 54 s on 16 vCPUs (AMD EPYC).", "Together these used 60 vCPU-minutes."]}}